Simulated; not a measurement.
{"series": "Hf0.5Zr0.5O2 with n Ti on cation sites, in a cell of 32 formula units, as a (001) film at 0% strain", "what_changes": "the number n", "about": "These values are gathered from the members' own records, and the series may have further members that aren't given here. A pair of members is compared in the methods that have both. The methods disagree on it if two put it in opposite orders, each by more than any stated margin, and it's otherwise too close to tell if one is within that margin. Signs are counted likewise. A percentage is null where the mean size is within the margin. Agreement between methods doesn't show that they're right.", "quantities": [{"quantity": "the monoclinic (P2₁/c) phase's energy over that of the polar phase in the film's named orientation, in meV per formula unit", "methods_and_checks": ["DFT, from structures that the learned potential PET-MAD proposed. Each semilocal functional has its own relaxations, and any other method is a single point on those of r²SCAN+rVV10. A film is a bulk cell, strained from its own composition's stress-free polar phase. This phase takes its lowest orientation on that plane in r²SCAN+rVV10, while the polar one that it's set against isn't turned. The other methods mostly keep that orientation, which needn't be their lowest. The nearest checks against measurements follow, for r²SCAN+rVV10. The tetragonal phase's energy over the monoclinic's at 0 K, against the heats of that change in hot HfO2 and ZrO2: 28% too high on 2 values (mark 30%); the change is 98% off. This missed our marks. Whether the dopants with which one lab found a high remanent polarisation (Y, La, Sr, Ba, Nd, Sm and Er) favour polar over monoclinic HfO2, at 6.25%, more than those with a low one (Al, Ga, In, Mg, Co and Ni): 42 of 42 pairs go the right way. This met our marks. The order within either group wasn't tested. Which way HfO2's phases move with more Y, Sr, Ba, Mg or Ce, against experiment: 5 of 6 go the right way. This met our marks. The wrong one is Mg's."], "members": [{"member": "n = 0 (Hf16Zr16O64)", "r²SCAN+rVV10": -34.3, "r²SCAN": -48.2, "PBEsol": -50.7, "LDA": -39.8, "HSE06": -55.8}, {"member": "n = 2 (Hf15Zr15Ti2O64)", "r²SCAN+rVV10": -36.7, "r²SCAN": -48.7, "PBEsol": -53.6, "LDA": -43.4, "HSE06": -57.2}, {"member": "n = 4 (Hf14Zr14Ti4O64)", "r²SCAN+rVV10": -37.6, "r²SCAN": -46.5, "PBEsol": -55.1, "LDA": -46.2, "HSE06": -56.2}], "agreement": {"margin": 2.0, "all methods": {"on_each_member's_sign": {"agree": 3, "disagree": 0}, "on_each_pair's_order": {"agree": 0, "disagree": 1, "too_close_to_tell": 2}}, "r²SCAN against r²SCAN+rVV10": {"on_each_member's_sign": {"agree": 3, "disagree": 0}, "on_each_pair's_order": {"agree": 0, "disagree": 0, "too_close_to_tell": 3}, "mean_difference": -11.6, "mean_absolute_difference_as_percent_of_the_mean_size": 32.0, "mean_absolute_difference_in_changes_between_members_as_percent_of_their_mean_size": 151.5}, "PBEsol against r²SCAN+rVV10": {"on_each_member's_sign": {"agree": 3, "disagree": 0}, "on_each_pair's_order": {"agree": 2, "disagree": 0, "too_close_to_tell": 1}, "mean_difference": -16.9, "mean_absolute_difference_as_percent_of_the_mean_size": 46.8, "mean_absolute_difference_in_changes_between_members_as_percent_of_their_mean_size": 33.3}, "LDA against r²SCAN+rVV10": {"on_each_member's_sign": {"agree": 3, "disagree": 0}, "on_each_pair's_order": {"agree": 2, "disagree": 0, "too_close_to_tell": 1}, "mean_difference": -6.93, "mean_absolute_difference_as_percent_of_the_mean_size": 19.2, "mean_absolute_difference_in_changes_between_members_as_percent_of_their_mean_size": 93.9}, "HSE06 against r²SCAN+rVV10": {"on_each_member's_sign": {"agree": 3, "disagree": 0}, "on_each_pair's_order": {"agree": 0, "disagree": 0, "too_close_to_tell": 3}, "mean_difference": -20.2, "mean_absolute_difference_as_percent_of_the_mean_size": 55.8, "mean_absolute_difference_in_changes_between_members_as_percent_of_their_mean_size": 87.9}}}, {"quantity": "the tetragonal (P4₂/nmc) phase's energy over that of the polar phase in the film's named orientation, in meV per formula unit", "methods_and_checks": ["DFT, from structures that the learned potential PET-MAD proposed. Each semilocal functional has its own relaxations, and any other method is a single point on those of r²SCAN+rVV10. A film is a bulk cell, strained from its own composition's stress-free polar phase. This phase takes its lowest orientation on that plane in r²SCAN+rVV10, while the polar one that it's set against isn't turned. The other methods mostly keep that orientation, which needn't be their lowest. The nearest checks against measurements follow, for r²SCAN+rVV10. The tetragonal phase's energy over the monoclinic's at 0 K, against the heats of that change in hot HfO2 and ZrO2: 28% too high on 2 values (mark 30%); the change is 98% off. This missed our marks. Whether the dopants with which one lab found a high remanent polarisation (Y, La, Sr, Ba, Nd, Sm and Er) favour polar over monoclinic HfO2, at 6.25%, more than those with a low one (Al, Ga, In, Mg, Co and Ni): 42 of 42 pairs go the right way. This met our marks. The order within either group wasn't tested. Which way HfO2's phases move with more Y, Sr, Ba, Mg or Ce, against experiment: 5 of 6 go the right way. This met our marks. The wrong one is Mg's."], "members": [{"member": "n = 0 (Hf16Zr16O64)", "r²SCAN+rVV10": 58.8, "r²SCAN": 60.0, "PBEsol": 56.3, "LDA": 49.5, "HSE06": 58.5}, {"member": "n = 2 (Hf15Zr15Ti2O64)", "r²SCAN+rVV10": 41.5, "r²SCAN": 38.5, "PBEsol": 40.1, "LDA": 38.7, "HSE06": 36.1}, {"member": "n = 4 (Hf14Zr14Ti4O64)", "note": "Its own record lists a doubt. The cell that is listed as tetragonal is so only on average. It has distorted with the cell's own period, and only 50% of the Hf and Zr that could have eight bonds keep them. An undistorted tetragonal phase would lie higher.", "r²SCAN+rVV10": 25.9, "r²SCAN": 20.4, "PBEsol": 24.7, "LDA": 29.8, "HSE06": 14.7}], "agreement": {"margin": 2.0, "all methods": {"on_each_member's_sign": {"agree": 3, "disagree": 0}, "on_each_pair's_order": {"agree": 3, "disagree": 0}}, "r²SCAN against r²SCAN+rVV10": {"on_each_member's_sign": {"agree": 3, "disagree": 0}, "on_each_pair's_order": {"agree": 3, "disagree": 0}, "mean_difference": -2.43, "mean_absolute_difference_as_percent_of_the_mean_size": 7.7, "mean_absolute_difference_in_changes_between_members_as_percent_of_their_mean_size": 20.4}, "PBEsol against r²SCAN+rVV10": {"on_each_member's_sign": {"agree": 3, "disagree": 0}, "on_each_pair's_order": {"agree": 3, "disagree": 0}, "mean_difference": -1.7, "mean_absolute_difference_as_percent_of_the_mean_size": 4.0, "mean_absolute_difference_in_changes_between_members_as_percent_of_their_mean_size": 4.0}, "LDA against r²SCAN+rVV10": {"on_each_member's_sign": {"agree": 3, "disagree": 0}, "on_each_pair's_order": {"agree": 3, "disagree": 0}, "mean_difference": -2.73, "mean_absolute_difference_as_percent_of_the_mean_size": 12.7, "mean_absolute_difference_in_changes_between_members_as_percent_of_their_mean_size": 40.1}, "HSE06 against r²SCAN+rVV10": {"on_each_member's_sign": {"agree": 3, "disagree": 0}, "on_each_pair's_order": {"agree": 3, "disagree": 0}, "mean_difference": -5.63, "mean_absolute_difference_as_percent_of_the_mean_size": 13.4, "mean_absolute_difference_in_changes_between_members_as_percent_of_their_mean_size": 33.1}}}, {"quantity": "the best-oriented polar phase's energy over that of the polar phase in the film's named orientation, in meV per formula unit", "methods_and_checks": ["DFT, from structures that the learned potential PET-MAD proposed. Each semilocal functional has its own relaxations, and any other method is a single point on those of r²SCAN+rVV10. A film is a bulk cell, strained from its own composition's stress-free polar phase. This phase takes its lowest orientation on that plane in r²SCAN+rVV10, while the polar one that it's set against isn't turned. The other methods mostly keep that orientation, which needn't be their lowest. The nearest checks against measurements follow, for r²SCAN+rVV10. The tetragonal phase's energy over the monoclinic's at 0 K, against the heats of that change in hot HfO2 and ZrO2: 28% too high on 2 values (mark 30%); the change is 98% off. This missed our marks. Whether the dopants with which one lab found a high remanent polarisation (Y, La, Sr, Ba, Nd, Sm and Er) favour polar over monoclinic HfO2, at 6.25%, more than those with a low one (Al, Ga, In, Mg, Co and Ni): 42 of 42 pairs go the right way. This met our marks. The order within either group wasn't tested. Which way HfO2's phases move with more Y, Sr, Ba, Mg or Ce, against experiment: 5 of 6 go the right way. This met our marks. The wrong one is Mg's."], "members": [{"member": "n = 0 (Hf16Zr16O64)", "r²SCAN+rVV10": 0.0, "r²SCAN": 0.0, "PBEsol": 0.0, "LDA": 0.0, "HSE06": 0.0}, {"member": "n = 2 (Hf15Zr15Ti2O64)", "r²SCAN+rVV10": 0.0, "r²SCAN": 0.0, "PBEsol": 0.0, "LDA": 0.0, "HSE06": 0.0}, {"member": "n = 4 (Hf14Zr14Ti4O64)", "r²SCAN+rVV10": 0.0, "r²SCAN": 0.0, "PBEsol": 0.0, "LDA": 0.0, "HSE06": 0.0}], "agreement": {"margin": 2.0, "all methods": {"on_each_member's_sign": {"agree": 0, "disagree": 0, "too_close_to_tell": 3}, "on_each_pair's_order": {"agree": 0, "disagree": 0, "too_close_to_tell": 3}}, "r²SCAN against r²SCAN+rVV10": {"on_each_member's_sign": {"agree": 0, "disagree": 0, "too_close_to_tell": 3}, "on_each_pair's_order": {"agree": 0, "disagree": 0, "too_close_to_tell": 3}, "mean_difference": 0.0, "mean_absolute_difference_as_percent_of_the_mean_size": null, "mean_absolute_difference_in_changes_between_members_as_percent_of_their_mean_size": null}, "PBEsol against r²SCAN+rVV10": {"on_each_member's_sign": {"agree": 0, "disagree": 0, "too_close_to_tell": 3}, "on_each_pair's_order": {"agree": 0, "disagree": 0, "too_close_to_tell": 3}, "mean_difference": 0.0, "mean_absolute_difference_as_percent_of_the_mean_size": null, "mean_absolute_difference_in_changes_between_members_as_percent_of_their_mean_size": null}, "LDA against r²SCAN+rVV10": {"on_each_member's_sign": {"agree": 0, "disagree": 0, "too_close_to_tell": 3}, "on_each_pair's_order": {"agree": 0, "disagree": 0, "too_close_to_tell": 3}, "mean_difference": 0.0, "mean_absolute_difference_as_percent_of_the_mean_size": null, "mean_absolute_difference_in_changes_between_members_as_percent_of_their_mean_size": null}, "HSE06 against r²SCAN+rVV10": {"on_each_member's_sign": {"agree": 0, "disagree": 0, "too_close_to_tell": 3}, "on_each_pair's_order": {"agree": 0, "disagree": 0, "too_close_to_tell": 3}, "mean_difference": 0.0, "mean_absolute_difference_as_percent_of_the_mean_size": null, "mean_absolute_difference_in_changes_between_members_as_percent_of_their_mean_size": null}}}, {"quantity": "the polar phase's gap, in eV", "methods_and_checks": ["DFT, from structures that the learned potential PET-MAD proposed. Each semilocal functional has its own relaxations, and any other method is a single point on those of r²SCAN+rVV10. A film is a bulk cell, strained from its own composition's stress-free polar phase. The gap counts a defect's level. The nearest checks against measurements follow. The HSE06 gap, against a film of Hf0.5Zr0.5O2: 6% too high on 1 value (mark 10%). This met our marks."], "members": [{"member": "n = 0 (Hf16Zr16O64)", "r²SCAN+rVV10": 4.58, "r²SCAN": 4.58, "PBEsol": 4.03, "LDA": 4.06, "HSE06": 5.72}, {"member": "n = 2 (Hf15Zr15Ti2O64)", "r²SCAN+rVV10": 3.4, "r²SCAN": 3.4, "PBEsol": 3.02, "LDA": 3.04, "HSE06": 4.67}, {"member": "n = 4 (Hf14Zr14Ti4O64)", "r²SCAN+rVV10": 3.33, "r²SCAN": 3.35, "PBEsol": 2.95, "LDA": 2.97, "HSE06": 4.61}], "agreement": {"margin": 0.03, "all methods": {"on_each_member's_sign": {"agree": 3, "disagree": 0}, "on_each_pair's_order": {"agree": 3, "disagree": 0}}, "r²SCAN against r²SCAN+rVV10": {"on_each_member's_sign": {"agree": 3, "disagree": 0}, "on_each_pair's_order": {"agree": 3, "disagree": 0}, "mean_difference": 0.00667, "mean_absolute_difference_as_percent_of_the_mean_size": 0.2, "mean_absolute_difference_in_changes_between_members_as_percent_of_their_mean_size": 1.6}, "PBEsol against r²SCAN+rVV10": {"on_each_member's_sign": {"agree": 3, "disagree": 0}, "on_each_pair's_order": {"agree": 3, "disagree": 0}, "mean_difference": -0.437, "mean_absolute_difference_as_percent_of_the_mean_size": 11.6, "mean_absolute_difference_in_changes_between_members_as_percent_of_their_mean_size": 13.6}, "LDA against r²SCAN+rVV10": {"on_each_member's_sign": {"agree": 3, "disagree": 0}, "on_each_pair's_order": {"agree": 3, "disagree": 0}, "mean_difference": -0.413, "mean_absolute_difference_as_percent_of_the_mean_size": 11.0, "mean_absolute_difference_in_changes_between_members_as_percent_of_their_mean_size": 12.8}, "HSE06 against r²SCAN+rVV10": {"on_each_member's_sign": {"agree": 3, "disagree": 0}, "on_each_pair's_order": {"agree": 3, "disagree": 0}, "mean_difference": 1.23, "mean_absolute_difference_as_percent_of_the_mean_size": 32.6, "mean_absolute_difference_in_changes_between_members_as_percent_of_their_mean_size": 11.2}}}, {"quantity": "the barrier to uniform reversal by the tetragonal structure, in meV per formula unit", "methods_and_checks": ["DFT, from structures that the learned potential PET-MAD proposed. Each semilocal functional has its own relaxations, and any other method is a single point on those of r²SCAN+rVV10. A film is a bulk cell, strained from its own composition's stress-free polar phase. A barrier is its top over the starting state, so it leaves out the larger climb from any lower structure on the way. Barriers have no measured values. The nearest checks against measurements follow, for r²SCAN+rVV10. The steepest slope of a uniform reversal's energy against its polarisation, on the route where it's least, against the coercive fields along c of (111) HfO2 films with Ce, Y or Zr: 7.7 times as large on 5 values (mark 50%). This missed our marks. Films switch by nuclei and moving walls."], "members": [{"member": "n = 0 (Hf16Zr16O64)", "r²SCAN+rVV10": 64.5, "r²SCAN": 63.1, "PBEsol": 61.8, "LDA": 60.5, "HSE06": 61.9}, {"member": "n = 2 (Hf15Zr15Ti2O64)", "r²SCAN+rVV10": 60.7, "r²SCAN": 56.1, "PBEsol": 58.5, "LDA": 60.4, "HSE06": 55.2}, {"member": "n = 4 (Hf14Zr14Ti4O64)", "note": "Its own record lists a doubt. In r²SCAN the band by the tetragonal structure settled on another way than in r²SCAN+rVV10, so its top (36.2 meV per formula unit) isn't counted as this route's barrier.", "r²SCAN+rVV10": 52.4, "PBEsol": 50.1, "LDA": 55.6, "HSE06": 44.9}], "agreement": {"margin": 2.0, "all methods": {"on_each_member's_sign": {"agree": 3, "disagree": 0}, "on_each_pair's_order": {"agree": 2, "disagree": 0, "too_close_to_tell": 1}}, "PBEsol against r²SCAN+rVV10": {"on_each_member's_sign": {"agree": 3, "disagree": 0}, "on_each_pair's_order": {"agree": 3, "disagree": 0}, "mean_difference": -2.4, "mean_absolute_difference_as_percent_of_the_mean_size": 4.1, "mean_absolute_difference_in_changes_between_members_as_percent_of_their_mean_size": 4.1}, "LDA against r²SCAN+rVV10": {"on_each_member's_sign": {"agree": 3, "disagree": 0}, "on_each_pair's_order": {"agree": 2, "disagree": 0, "too_close_to_tell": 1}, "mean_difference": -0.367, "mean_absolute_difference_as_percent_of_the_mean_size": 4.2, "mean_absolute_difference_in_changes_between_members_as_percent_of_their_mean_size": 59.5}, "HSE06 against r²SCAN+rVV10": {"on_each_member's_sign": {"agree": 3, "disagree": 0}, "on_each_pair's_order": {"agree": 3, "disagree": 0}, "mean_difference": -5.2, "mean_absolute_difference_as_percent_of_the_mean_size": 8.8, "mean_absolute_difference_in_changes_between_members_as_percent_of_their_mean_size": 40.5}, "r²SCAN against r²SCAN+rVV10": {"on_each_member's_sign": {"agree": 2, "disagree": 0}, "on_each_pair's_order": {"agree": 1, "disagree": 0}, "mean_difference": -3.0, "mean_absolute_difference_as_percent_of_the_mean_size": 4.8, "mean_absolute_difference_in_changes_between_members_as_percent_of_their_mean_size": 84.2}}}, {"quantity": "the barrier to uniform reversal across the cation planes, in meV per formula unit", "methods_and_checks": ["DFT, from structures that the learned potential PET-MAD proposed. Each semilocal functional has its own relaxations, and any other method is a single point on those of r²SCAN+rVV10. A film is a bulk cell, strained from its own composition's stress-free polar phase. A barrier is its top over the starting state, so it leaves out the larger climb from any lower structure on the way. Barriers have no measured values. The nearest checks against measurements follow, for r²SCAN+rVV10. The steepest slope of a uniform reversal's energy against its polarisation, on the route where it's least, against the coercive fields along c of (111) HfO2 films with Ce, Y or Zr: 7.7 times as large on 5 values (mark 50%). This missed our marks. Films switch by nuclei and moving walls."], "members": [{"member": "n = 0 (Hf16Zr16O64)", "r²SCAN+rVV10": 150.5, "r²SCAN": 164.5, "PBEsol": 154.6, "LDA": 150.6, "HSE06": 183.8}, {"member": "n = 2 (Hf15Zr15Ti2O64)", "r²SCAN+rVV10": 138.0, "r²SCAN": 152.4, "PBEsol": 140.6, "LDA": 136.1, "HSE06": 169.0}, {"member": "n = 4 (Hf14Zr14Ti4O64)", "r²SCAN+rVV10": 122.4, "r²SCAN": 138.6, "PBEsol": 123.5, "LDA": 118.7, "HSE06": 151.7}], "agreement": {"margin": 2.0, "all methods": {"on_each_member's_sign": {"agree": 3, "disagree": 0}, "on_each_pair's_order": {"agree": 3, "disagree": 0}}, "r²SCAN against r²SCAN+rVV10": {"on_each_member's_sign": {"agree": 3, "disagree": 0}, "on_each_pair's_order": {"agree": 3, "disagree": 0}, "mean_difference": 14.9, "mean_absolute_difference_as_percent_of_the_mean_size": 10.9, "mean_absolute_difference_in_changes_between_members_as_percent_of_their_mean_size": 7.8}, "PBEsol against r²SCAN+rVV10": {"on_each_member's_sign": {"agree": 3, "disagree": 0}, "on_each_pair's_order": {"agree": 3, "disagree": 0}, "mean_difference": 2.6, "mean_absolute_difference_as_percent_of_the_mean_size": 1.9, "mean_absolute_difference_in_changes_between_members_as_percent_of_their_mean_size": 10.7}, "LDA against r²SCAN+rVV10": {"on_each_member's_sign": {"agree": 3, "disagree": 0}, "on_each_pair's_order": {"agree": 3, "disagree": 0}, "mean_difference": -1.83, "mean_absolute_difference_as_percent_of_the_mean_size": 1.4, "mean_absolute_difference_in_changes_between_members_as_percent_of_their_mean_size": 13.5}, "HSE06 against r²SCAN+rVV10": {"on_each_member's_sign": {"agree": 3, "disagree": 0}, "on_each_pair's_order": {"agree": 3, "disagree": 0}, "mean_difference": 31.2, "mean_absolute_difference_as_percent_of_the_mean_size": 22.8, "mean_absolute_difference_in_changes_between_members_as_percent_of_their_mean_size": 14.2}}}, {"quantity": "the barrier on the lowest free path found, in meV per formula unit", "methods_and_checks": ["DFT, from structures that the learned potential PET-MAD proposed. Each semilocal functional has its own relaxations, and any other method is a single point on those of r²SCAN+rVV10. A film is a bulk cell, strained from its own composition's stress-free polar phase. A barrier is its top over the starting state, so it leaves out the larger climb from any lower structure on the way. On a free path the rows of atoms needn't reverse in step, so its barrier depends on the cell's size. The main method is r²SCAN+rVV10. The other methods have only the saddle that is highest in the main one. Barriers have no measured values. The nearest checks against measurements follow, for r²SCAN+rVV10. The steepest slope of a uniform reversal's energy against its polarisation, on the route where it's least, against the coercive fields along c of (111) HfO2 films with Ce, Y or Zr: 7.7 times as large on 5 values (mark 50%). This missed our marks. Films switch by nuclei and moving walls."], "members": [{"member": "n = 0 (Hf16Zr16O64)", "r²SCAN+rVV10": 35.5, "r²SCAN": 36.3, "PBEsol": 32.4, "LDA": 34.7, "HSE06": 38.9}, {"member": "n = 2 (Hf15Zr15Ti2O64)", "r²SCAN+rVV10": 33.5, "r²SCAN": 35.2, "PBEsol": 30.1, "LDA": 31.9, "HSE06": 37.5}, {"member": "n = 4 (Hf14Zr14Ti4O64)", "note": "Its own record lists a doubt. On the free path HSE06 has only a point at the r²SCAN+rVV10 top, and is much lower there. Its own top may lie elsewhere on that path and be higher.", "r²SCAN+rVV10": 32.7, "r²SCAN": 26.1, "PBEsol": 33.1, "LDA": 38.4, "HSE06": 21.5}], "agreement": {"margin": 2.0, "all methods": {"on_each_member's_sign": {"agree": 3, "disagree": 0}, "on_each_pair's_order": {"agree": 0, "disagree": 2, "too_close_to_tell": 1}}, "r²SCAN against r²SCAN+rVV10": {"on_each_member's_sign": {"agree": 3, "disagree": 0}, "on_each_pair's_order": {"agree": 1, "disagree": 0, "too_close_to_tell": 2}, "mean_difference": -1.37, "mean_absolute_difference_as_percent_of_the_mean_size": 8.9, "mean_absolute_difference_in_changes_between_members_as_percent_of_their_mean_size": null}, "PBEsol against r²SCAN+rVV10": {"on_each_member's_sign": {"agree": 3, "disagree": 0}, "on_each_pair's_order": {"agree": 0, "disagree": 0, "too_close_to_tell": 3}, "mean_difference": -2.03, "mean_absolute_difference_as_percent_of_the_mean_size": 6.8, "mean_absolute_difference_in_changes_between_members_as_percent_of_their_mean_size": null}, "LDA against r²SCAN+rVV10": {"on_each_member's_sign": {"agree": 3, "disagree": 0}, "on_each_pair's_order": {"agree": 0, "disagree": 1, "too_close_to_tell": 2}, "mean_difference": 1.1, "mean_absolute_difference_as_percent_of_the_mean_size": 8.0, "mean_absolute_difference_in_changes_between_members_as_percent_of_their_mean_size": null}, "HSE06 against r²SCAN+rVV10": {"on_each_member's_sign": {"agree": 3, "disagree": 0}, "on_each_pair's_order": {"agree": 1, "disagree": 0, "too_close_to_tell": 2}, "mean_difference": -1.27, "mean_absolute_difference_as_percent_of_the_mean_size": 18.3, "mean_absolute_difference_in_changes_between_members_as_percent_of_their_mean_size": null}}}, {"quantity": "the polarisation that reverses by the tetragonal structure, in μC/cm²", "methods_and_checks": ["DFT, from structures that the learned potential PET-MAD proposed. Each semilocal functional has its own relaxations, and any other method is a single point on those of r²SCAN+rVV10. A film is a bulk cell, strained from its own composition's stress-free polar phase. The nearest checks against measurements follow, for r²SCAN+rVV10. The polarisation by the tetragonal route, against spontaneous ones inferred from Y-doped HfO2 films: 12% off on 3 values (mark 20%). This met our marks. That polarisation, against √3 times the remanent one of (111) HfO2 films with Ce, Y or Zr: 2.1 times as large on 5 values (mark 20%); the changes are 46% off; 2 of 2 go the right way. This missed our marks. A remanent value counts only the part of a film that is polar and switches."], "members": [{"member": "n = 0 (Hf16Zr16O64)", "r²SCAN+rVV10": 53.8, "r²SCAN": 52.0, "PBEsol": 54.5, "LDA": 56.6}, {"member": "n = 2 (Hf15Zr15Ti2O64)", "r²SCAN+rVV10": 53.5, "r²SCAN": 50.5, "PBEsol": 54.3, "LDA": 57.3}, {"member": "n = 4 (Hf14Zr14Ti4O64)", "r²SCAN+rVV10": 53.3, "r²SCAN": 48.8, "PBEsol": 54.3, "LDA": 58.1}], "agreement": {"margin": 0.3, "all methods": {"on_each_member's_sign": {"agree": 3, "disagree": 0}, "on_each_pair's_order": {"agree": 0, "disagree": 3}}, "r²SCAN against r²SCAN+rVV10": {"on_each_member's_sign": {"agree": 3, "disagree": 0}, "on_each_pair's_order": {"agree": 1, "disagree": 0, "too_close_to_tell": 2}, "mean_difference": -3.1, "mean_absolute_difference_as_percent_of_the_mean_size": 5.8, "mean_absolute_difference_in_changes_between_members_as_percent_of_their_mean_size": 540.0}, "PBEsol against r²SCAN+rVV10": {"on_each_member's_sign": {"agree": 3, "disagree": 0}, "on_each_pair's_order": {"agree": 0, "disagree": 0, "too_close_to_tell": 3}, "mean_difference": 0.833, "mean_absolute_difference_as_percent_of_the_mean_size": 1.6, "mean_absolute_difference_in_changes_between_members_as_percent_of_their_mean_size": 60.0}, "LDA against r²SCAN+rVV10": {"on_each_member's_sign": {"agree": 3, "disagree": 0}, "on_each_pair's_order": {"agree": 0, "disagree": 1, "too_close_to_tell": 2}, "mean_difference": 3.8, "mean_absolute_difference_as_percent_of_the_mean_size": 7.1, "mean_absolute_difference_in_changes_between_members_as_percent_of_their_mean_size": 400.0}}}, {"quantity": "the polarisation that reverses across the cation planes, in μC/cm²", "methods_and_checks": ["DFT, from structures that the learned potential PET-MAD proposed. Each semilocal functional has its own relaxations, and any other method is a single point on those of r²SCAN+rVV10. A film is a bulk cell, strained from its own composition's stress-free polar phase. The nearest checks against measurements follow, for r²SCAN+rVV10. The polarisation by the tetragonal route, against spontaneous ones inferred from Y-doped HfO2 films: 12% off on 3 values (mark 20%). This met our marks. That polarisation, against √3 times the remanent one of (111) HfO2 films with Ce, Y or Zr: 2.1 times as large on 5 values (mark 20%); the changes are 46% off; 2 of 2 go the right way. This missed our marks. A remanent value counts only the part of a film that is polar and switches."], "members": [{"member": "n = 0 (Hf16Zr16O64)", "r²SCAN+rVV10": 67.3, "r²SCAN": 68.5, "PBEsol": 66.9, "LDA": 66.8}, {"member": "n = 2 (Hf15Zr15Ti2O64)", "r²SCAN+rVV10": 68.4, "r²SCAN": 70.7, "PBEsol": 67.9, "LDA": 67.0}, {"member": "n = 4 (Hf14Zr14Ti4O64)", "r²SCAN+rVV10": 70.0, "r²SCAN": 73.9, "PBEsol": 69.2, "LDA": 67.3}], "agreement": {"margin": 0.3, "all methods": {"on_each_member's_sign": {"agree": 3, "disagree": 0}, "on_each_pair's_order": {"agree": 1, "disagree": 0, "too_close_to_tell": 2}}, "r²SCAN against r²SCAN+rVV10": {"on_each_member's_sign": {"agree": 3, "disagree": 0}, "on_each_pair's_order": {"agree": 3, "disagree": 0}, "mean_difference": 2.47, "mean_absolute_difference_as_percent_of_the_mean_size": 3.6, "mean_absolute_difference_in_changes_between_members_as_percent_of_their_mean_size": 100.0}, "PBEsol against r²SCAN+rVV10": {"on_each_member's_sign": {"agree": 3, "disagree": 0}, "on_each_pair's_order": {"agree": 3, "disagree": 0}, "mean_difference": -0.567, "mean_absolute_difference_as_percent_of_the_mean_size": 0.8, "mean_absolute_difference_in_changes_between_members_as_percent_of_their_mean_size": 14.8}, "LDA against r²SCAN+rVV10": {"on_each_member's_sign": {"agree": 3, "disagree": 0}, "on_each_pair's_order": {"agree": 1, "disagree": 0, "too_close_to_tell": 2}, "mean_difference": -1.53, "mean_absolute_difference_as_percent_of_the_mean_size": 2.2, "mean_absolute_difference_in_changes_between_members_as_percent_of_their_mean_size": 81.5}}}]}